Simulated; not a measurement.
{"formula": "VFeNiSi", "space_group": "F-43m", "property": "optical response and colour of a metal", "method": {"name": "r²SCAN", "program": "dft", "known_error": "In our tests on 21 metals, its reflectance near 633 nm missed the measured one by 4 percentage points in the median, but by 19 to 28 in copper, TiN and AuAl₂, and in an earlier test by 38 in VN."}, "notes": ["The spectrum is that of independent particles, without local fields or spin–orbit coupling. The free electrons' damping isn't calculated, but taken as 0.1 eV. The transitions between bands are smeared by 0.1 eV, and their lifetimes, which would smooth peaks and dips, are left out.", "A reflectance is a flat surface's at normal incidence, and the colour is that of its mirror reflection in daylight. They and ε are means over polarisations. The film is free-standing and has that mean ε, and the sunlight is AM1.5G. The sphere is far smaller than the wavelength, and a value for a range is a mean over photon energy.", "These are the figures of the magnetic order that is given, and can change much with that order. The plasma energy and colour can be far off if the moments are false. Its magnetic order, with its orbitals, has less symmetry than the structure, and so adds to any difference between polarisations. Domains, or warmth, would average that part out.", "The lowest plasmon is taken as the first energy at which ε₁ rises through zero with an ε₂ under 2, or under 5 if that zero is sharp. The strongest peak of energy loss can lie far higher. Over 8 eV ε₁ often grazes zero, so the plasmon can be many eV wide, and another zero could have counted. Its energy hasn't been tested against measurement.", "The remaining notes are on the crystal's structure and ground state.", "r²SCAN puts the magnetic metals Cr, Fe and Co too low in energy beside many of their compounds, so one that has been made can seem unstable, most of all where that element is among its competing phases.", "r²SCAN can give a metal moments that are too large, or that the real one lacks, and can choose the wrong order."], "caution": "The crystal's structure or ground state is in some doubt; see the notes after the results.", "values": {"unscreened_plasma_energy_of_free_electrons_eV": 3.44, "least_unscreened_plasma_energy_over_polarisations_eV": 3.35, "lowest_plasmon_eV": 20.81, "interband_onset_eV": null, "reflectance_percent": {"450 nm": 53, "550 nm": 51, "633 nm": 48, "650 nm": 49}, "permittivity_at_633_nm": {"ε1": 11, "ε2": 20}, "interband_ε2": {"0.5 eV": 48, "0.75 eV": 42, "1 eV": 26, "1.25 eV": 19, "1.5 eV": 18, "2 eV": 19, "3 eV": 21, "5 eV": 10}, "colour_CIELAB": {"L*": 76, "a*": -2, "b*": -3, "C*": 3}, "sunlight_absorbed_by_an_opaque_piece_percent": 47, "daylight_through_a_10_nm_film_percent": 20, "absorption_of_a_small_sphere_in_water_um2_per_um3": {"400 to 700 nm": 9.5, "700 to 1350 nm": 5.4}, "mean_interband_ε2_from_800_to_2500_nm": 29}, "structure": {"cell": {"a": 5.667}, "sites": [["V", "4a", 0, 0, 0], ["Fe", "4c", 0.25, 0.25, 0.25], ["Ni", "4d", 0.75, 0.75, 0.75], ["Si", "4b", 0.5, 0.5, 0.5]], "relaxed_in": "r²SCAN", "starting_structure": "a calculated one from the Alexandria database"}, "ground_state": {"method": "r²SCAN", "program": "dft", "energy_above_hull_meV_per_atom": 113, "magnetic_order": "ferrimagnetic"}, "notes_on_the_results": {"notes": ["The free electrons' plasma energy is 3.44 eV (3.5 at 45° from c, 3.5 at 45° from a and 3.4 along b). The mean ε₁ first rises through zero at 1.08 eV, but with an ε₂ of 23 that is too damped to count as a plasmon. The lowest zero that is sharp, or has little loss, is the plasmon at 20.81 eV.", "Up to 8 eV, the mean ε₂ of the transitions between bands has a local peak of 24 at 2.5 eV. It is already over 1 at 0.3 eV, the lowest energy that is looked at, so no onset is given. A clear window, in which it stays under 1 just above the plasmon, is looked for only where the plasmon lies under 5 eV.", "The absorption of a small sphere of it in water has no strong, clear peak between 0.5 and 5 eV, but rises to 51 μm² per μm³ by 5 eV. The sphere's plasmon needs ε₁ near −3.5 and a small ε₂.", "From 3.59 eV to 3.94 eV, ε₁ is negative for one polarisation and positive for another, and that is the widest of several such stretches. But to count as hyperbolic it has to be larger in size than ε₂ in both, and no such range is 0.05 eV wide. Within that stretch it comes nearest at 3.85 eV, where ε is −0.35 + 14i along b and 0.34 + 14i at 45° from a.", "The remaining notes are on the crystal's structure and ground state.", "The crystal's relaxation moved far from the starting structure.", "The crystal's relaxation began in space group I-4m2 with 4 atoms in the primitive cell, and ended within 0.03 Å of the higher symmetry of space group F-43m.", "In its magnetic order, a distortion shifts atoms by up to 0.01 Å, which is averaged out in the structure that is given."]}, "run_times": {"this_property": ["r²SCAN single point with independent-particle optics (8 atoms, 864 k-points, 115 bands, k·p interpolation between the k-points, spin-polarised): 4.9 min on 4 vCPUs (Intel Xeon)."]}}